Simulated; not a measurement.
{"formula": "Er3Os4Ge13", "space_group": "Pm-3n", "property": "orbital make-up of the electronic states", "method": {"name": "r²SCAN, with Löwdin's projections of the states", "program": "our DFT code", "known_error": "In our tests on 61 crystals, our DFT code and VASP agreed within 0.05 eV on a centre and 1 point on a share nine times in ten, but another choice of orbitals often changes a share by 10 to 60% of itself, and typically moves a centre by 0.1 eV, or by 0.3 for an early metal's d and 0.7 for a metal's p."}, "notes": ["Our DFT code projects the states on free atoms' orbitals, made orthogonal by Löwdin's method, and our own script averages over energy, so counts and shares are approximate.", "A shell's centre is the mean energy of the middle 80% of its filled states, over all its element's atoms, and its marks are the means around their 10% and 90% points. Its count includes its share of the bonds, so a formally empty shell has one too.", "Energies are from the Fermi level, and states are counted down to −12 eV, or −17 for Er 5d, Ge 4s and Ge 4p. A shell may have gaps between its marks, so its centre is a mean and needn't be a level. Weight in a distant band can pull a mark far out, and the centre too.", "Densities of states are of both spins, and are converged to about 5%, except beside narrow peaks and in dips. Those at the Fermi level are averaged over about 0.1 eV, so beside a steep edge they take in its tail.", "The rest of the states lies in shells that aren't named, such as most elements' outer s, or in no orbital, as between the atoms. Most metals' empty p shells aren't projected on, so their neighbours' counts and shares take in part of that weight.", "The d shell of Er is wide enough to take in part of the neighbours' states, so its weight in the filled states and at the Fermi level can be too high.", "These states are calculated without spin–orbit coupling, which would split Os 5d.", "The remaining notes are on the crystal's structure and ground state.", "Er is calculated as trivalent, with its 4f electrons held in the core, so their moment and levels are left out. Its PAW file is pslibrary's, regenerated with an added f projector that was set by agreement with VASP.", "The ground state's values with spin–orbit coupling are our DFT code's without it, plus the changes that VASP finds in r²SCAN, since our DFT code can't add it with our PAW files that hold 4f electrons in the core."], "values": {"filled_shells": {"Er 5d": {"electrons_per_atom": 2.1, "centre_eV": -3.24, "lower_mark_eV": -9.0, "upper_mark_eV": -0.8}, "Os 5d": {"electrons_per_atom": 7.2, "centre_eV": -2.84, "lower_mark_eV": -5.7, "upper_mark_eV": -0.9}, "Ge 4s": {"electrons_per_atom": 1.4, "centre_eV": -8.55, "lower_mark_eV": -11.5, "upper_mark_eV": -3.4}, "Ge 4p": {"electrons_per_atom": 2.6, "centre_eV": -3.56, "lower_mark_eV": -8.5, "upper_mark_eV": -0.8}}, "states_at_the_fermi_level_per_eV_per_atom": 0.32, "mean_states_per_eV_per_atom_in_ranges_from_the_fermi_level": {"−1.5 to 0 eV": 0.58, "−0.3 to 0 eV": 0.29, "0 to 0.3 eV": 0.34, "0 to 1.5 eV": 0.27}, "shares_at_the_fermi_level_percent": {"Ge 4p": 50, "Os 5d": 27, "Er 5d": 13, "Ge 4s": 5, "the rest": 4}, "states_at_the_fermi_level_per_eV_per_atom_of_its_element": {"Er 5d": 0.28, "Os 5d": 0.43, "Ge 4s": 0.027, "Ge 4p": 0.25}}, "structure": {"cell": {"a": 8.993}, "sites": [["Er", "6c", 0.25, 0, 0.5], ["Os", "8e", 0.25, 0.25, 0.25], ["Ge", "2a", 0, 0, 0], ["Ge", "24k", 0, 0.1436, 0.2963]], "relaxed_in": "r²SCAN", "starting_structure": "a calculated one from the Materials Project"}, "ground_state": {"method": "r²SCAN", "program": "our DFT code", "energy_above_hull_meV_per_atom": 32, "magnetic_order_without_4f_moments": "none"}, "notes_on_the_results": {"notes": ["Within 1.5 eV of the Fermi level the density of states, per eV and atom and averaged over about 0.1 eV, is highest (0.83) at −0.80 eV. Within 1.5 eV of the Fermi level it is lowest (0.19) at +1.20 eV."]}, "run_times": {"this_property": ["Our DFT code, r²SCAN single point with density of states (40 atoms, 4×4×4 k-mesh, 8×8×8 k-mesh for the density of states): 4.0 min on 16 vCPUs (Intel Xeon)."]}}